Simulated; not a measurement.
{"series": "The residual resistivity of W2N (fcc metal with ordered N in half of its octahedral holes) with defects, about 12 for each 100 of all the crystal's sites", "what_changes": "the defect", "about": "These values are gathered from the members' own records, and the series may have further members that aren't given here. A pair of members is compared in the methods that have both. The methods disagree on it if two put it in opposite orders, each by more than any stated margin, and it's otherwise too close to tell if one is within that margin. Signs are counted likewise. A percentage is null where the mean size is within the margin. Agreement between methods doesn't show that they're right.", "quantities": [{"quantity": "the residual resistivity, in µΩ·cm", "methods_and_checks": ["The Kubo–Greenwood formula on plane-wave DFT in VASP, with our own extrapolation from an added scattering rate η to none, in three random supercells of about 200 sites, with their atoms at rest after relaxations by a learned potential and then PBEsol. The cells' scatter leaves a value unsure by several per cent or more, in all the methods alike, so close members' order is unsure. We didn't calculate whether a crystal would hold so much disorder. We compared about 680 of our results with about 3 defects for each 100 sites, in PBEsol, with the dilute limit by another method and program, which they needn't match exactly. In hosts with ample carriers, about 530 defects with no spin gave a median of 0.99 times that limit, with four fifths between 0.78 and 1.22 times, and all between 0.3 and 2.5. Another 70 weak scatterers, whose limit is under 5 µΩ·cm, gave 0.8 to 2.3 times, and 34 that were run with spin 0.2 to 1.9. In semimetals and other hosts with few carriers, 46 gave 0.1 to 3.3 times. That leaves out the cases that we call unresolved and ten whose guests lay in another place, and no larger amount was compared. The functionals share these errors, so their spread is no bound on them. This method narrowly passed its lab check on crystals. r²SCAN (or PBEsol, for three with moments) was off by a factor of 1.32 on average, where our limit for passing is 1.35, against the measured residual resistivities of 21 crystals with 2 to 26% of vacancies or solutes. It gave 0.6 to 1.3 times the measured value, but 3.5 times for one nitride whose perfect crystal is unstable. It put in the right order all ten pairs that differ only in amount, and whose measured values differ by over 20%. None had interstitials or exchanged atoms, and none was of NiAl, TiN, Ru, Mo, Rh or Ir."], "members": [{"member": "Al on sites of W", "note": "In our other runs this crystal has imaginary harmonic phonons in PBEsol, though those hadn't converged with their meshes, and the perfect supercell's atoms moved little here. ", "r²SCAN": 138.0, "PBEsol": 134.0, "LDA": 133.0}, {"member": "Cl on sites of N", "note": "In our other runs this crystal has imaginary harmonic phonons in PBEsol, though those hadn't converged with their meshes, and the perfect supercell's atoms moved little here. In the relaxation up to 60% of a cell's atoms on sites moved by over 0.6 Å, so the lattice has partly rebuilt itself, and the name says only how it began. A cell changed its shape by 12%, which a film's surroundings might not allow. A relaxation stopped early, with forces of up to 0.42 eV/Å and pressures of up to 0.0 GPa.", "r²SCAN": 202.0, "PBEsol": 187.0, "LDA": 184.0}, {"member": "H on sites of N", "note": "In our other runs this crystal has imaginary harmonic phonons in PBEsol, though those hadn't converged with their meshes, and the perfect supercell's atoms moved little here. ", "r²SCAN": 82.4, "PBEsol": 78.6, "LDA": 77.8}, {"member": "O on sites of N", "note": "In our other runs this crystal has imaginary harmonic phonons in PBEsol, though those hadn't converged with their meshes, and the perfect supercell's atoms moved little here. ", "r²SCAN": 42.3, "PBEsol": 41.2, "LDA": 41.0}, {"member": "Si on sites of W", "note": "In our other runs this crystal has imaginary harmonic phonons in PBEsol, though those hadn't converged with their meshes, and the perfect supercell's atoms moved little here. In the relaxation up to 18 of a cell's atoms on sites moved by over 0.6 Å, so many of its defects may have changed their form, and the name says only how they began. A relaxation stopped early, with forces of up to 0.39 eV/Å and pressures of up to 0.2 GPa.", "r²SCAN": 169.0, "PBEsol": 163.0, "LDA": 162.0}, {"member": "vacancies on sites of N", "note": "In our other runs this crystal has imaginary harmonic phonons in PBEsol, though those hadn't converged with their meshes, and the perfect supercell's atoms moved little here. ", "r²SCAN": 93.4, "PBEsol": 90.4, "LDA": 89.5}, {"member": "vacancies on sites of W", "note": "In our other runs this crystal has imaginary harmonic phonons in PBEsol, though those hadn't converged with their meshes, and the perfect supercell's atoms moved little here. ", "r²SCAN": 201.0, "PBEsol": 189.0, "LDA": 188.0}], "agreement": {"margin": 2.0, "all methods": {"on_each_member's_sign": {"agree": 7, "disagree": 0}, "on_each_pair's_order": {"agree": 20, "disagree": 0, "too_close_to_tell": 1}}, "PBEsol against r²SCAN": {"on_each_member's_sign": {"agree": 7, "disagree": 0}, "on_each_pair's_order": {"agree": 20, "disagree": 0, "too_close_to_tell": 1}, "mean_difference": -6.41, "mean_absolute_difference_as_percent_of_the_mean_size": 4.8, "mean_absolute_difference_in_changes_between_members_as_percent_of_their_mean_size": 7.8}, "LDA against r²SCAN": {"on_each_member's_sign": {"agree": 7, "disagree": 0}, "on_each_pair's_order": {"agree": 20, "disagree": 0, "too_close_to_tell": 1}, "mean_difference": -7.54, "mean_absolute_difference_as_percent_of_the_mean_size": 5.7, "mean_absolute_difference_in_changes_between_members_as_percent_of_their_mean_size": 8.9}}}]}